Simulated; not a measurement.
{"formula": "Cs3SbF8", "space_group": "P6_3mc", "property": "electric field gradients and quadrupole couplings", "method": {"name": "r²SCAN", "program": "dft", "known_error": "In our tests on 74 crystals, 83 quadrupole couplings of various elements lay typically 10% from the measured ones, and within 25% four times in five, though small ones can be far off."}, "notes": ["The gradients are for atoms at rest. Vzz is the tensor's principal value of largest size. A coupling is the size of eQVzz/h, for the isotope's tabulated quadrupole moment Q (Stone, IAEA, INDC(NDS)-0833, 2021). A site's number counts its element's sites in the structure's order.", "Spin–orbit coupling is left out, which can move the gradients at and beside Sb. In our tests it moved some heavy elements' by next to nothing, and Bi's in Bi₂Se₃ by over half.", "The remaining notes are on the crystal's structure and ground state.", "The gap of a halide in r²SCAN is typically 25 to 35% too narrow, by our tests."], "structure": {"cell": {"a": 8.938, "c": 6.982}, "sites": [["Cs", "6c", 0.1589, 0.8411, 0], ["Sb", "2b", "1/3", "2/3", 0.4963], ["F", "2a", 0, 0, 0.2542], ["F", "2b", "1/3", "2/3", 0.7818], ["F", "6c", 0.2117, 0.7883, 0.5733], ["F", "6c", 0.4306, 0.5694, 0.3173]], "relaxed_in": "r²SCAN", "starting_structure": "a guess, made by putting other elements into another crystal's structure, and relaxing or resizing it with learned potentials"}, "values": {"sites": {"Cs": {"Vzz_1e21_V_per_m2": -4.9, "asymmetry": 0.19, "isotope": "133Cs", "quadrupole_coupling_size_MHz": 0.406, "highest_NQR_line_MHz": 0.087}, "Sb": {"Vzz_1e21_V_per_m2": -1.84, "asymmetry": 0.0, "Vzz_axis": "along c (towards a neighbouring F)", "isotope": "121Sb", "quadrupole_coupling_size_MHz": 24.1, "highest_NQR_line_MHz": 7.24}, "F1": {"Vzz_1e21_V_per_m2": -0.68, "asymmetry": 0.0}, "F2": {"Vzz_1e21_V_per_m2": 15.2, "asymmetry": 0.0}, "F3": {"Vzz_1e21_V_per_m2": 14.7, "asymmetry": 0.23}, "F4": {"Vzz_1e21_V_per_m2": 14.5, "asymmetry": 0.11}}}, "ground_state": {"method": "r²SCAN", "program": "dft", "energy_above_hull_meV_per_atom": 0, "magnetic_order": "none"}, "notes_on_the_results": {"notes": ["By Löwdin's projections, Sb's p orbital along the axis of Vzz holds 0.50 electrons, and the two across it 0.50 each on average. These counts move charge from anions to cations, so they compare only between sites with like neighbours, and to about 0.03 electron. In our tests an imbalance of under 0.2 electron followed the gradient poorly."]}, "run_times": {"this_property": ["r²SCAN single point with electric field gradients (24 atoms, 150 k-points): 31 s on 4 vCPUs (AMD EPYC).", "r²SCAN single point (24 atoms, 150 k-points): 42 s on 4 vCPUs (AMD EPYC).", "Together these used 4.9 vCPU-minutes."]}}